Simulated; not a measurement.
{"formula": "CsBeH3", "space_group": "C2/m", "property": "band gap under pressure", "method": {"name": "r²SCAN, from cells of slightly less and more volume with the shape and atoms relaxed, at 0 K", "program": "dft", "known_error": "In our tests of r²SCAN on nine mostly stiff crystals without moments, the gap's dE/d ln V was on average 1.0 eV from the measured one and its dE/dP 7 meV per GPa, though a soft crystal's error per GPa can be many times that."}, "notes": ["The remaining notes are on the crystal's structure and ground state.", "The gap in r²SCAN is typically 20 to 30% too narrow, by our tests."], "caution": "Some of these results are doubtful; see the notes after them.", "values": {"gap_slope_with_pressure_meV_per_GPa": -72.0, "gap_slope_with_log_volume_eV": 0.93, "least_direct_gap_slope_with_log_volume_eV": 0.14, "hydrostatic_bulk_modulus_GPa": 13.0}, "structure": {"cell": {"a": 9.689, "b": 7.237, "c": 4.843, "beta": 92.97}, "sites": [["Cs", "4i", 0.1864, 0, 0.3304], ["Be", "4g", 0, 0.3557, 0], ["H", "4i", 0.4156, 0, 0.8482], ["H", "8j", 0.082, 0.2476, 0.8266]], "relaxed_in": "r²SCAN", "starting_structure": "a guess, made by putting other elements into another crystal's structure, and relaxing or resizing it with learned potentials"}, "ground_state": {"method": "r²SCAN", "program": "dft", "energy_above_hull_meV_per_atom": 0, "band_gap_eV": 4.54, "magnetic_order": "none"}, "notes_on_the_results": {"notes": ["With 2% less and more volume (steps of 0.02 in ln V), and the shape and atoms relaxed, the pressure changes by +0.28 and −0.24 GPa, which is a bulk modulus of 13.0 GPa. Each 1% of volume changes a by 0.29%, b by 0.21% and c by 0.49%, and the angles too.", "The r²SCAN gap changes by −19 meV when squeezed and by +18 meV when stretched, so dE/d ln V is 0.93 eV and dE/dP is −72.0 meV per GPa.", "The least direct gap changes by −3 meV when squeezed and by +2 meV when stretched, so its dE/d ln V is 0.14 eV and its dE/dP is −10.9 meV per GPa.", "A slope of under 1 eV in the volume is within the method's error, so even its sign is unsure."]}, "run_times": {"this_property": ["r²SCAN relaxation in a fixed cell, 9 runs (10 atoms, 216 k-points): from 5 s (1 step) to 9 s (3 steps) on 16 vCPUs (Intel Xeon), summing to 63 s.", "r²SCAN single point with band energies, 3 runs (10 atoms): from 10 s (60 k-points, bands at 68 k-points) to 11 s (72 k-points, bands at 69 k-points) on 4 vCPUs (Intel Xeon), summing to 31 s.", "Together these used 19 vCPU-minutes."]}}